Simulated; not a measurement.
{"formula": "Pb3ZrTi2O9", "space_group": "Cm", "property": "point defect", "of": {"defect": "O vacancy", "site": ["O", "2a", 0.1192, 0, 0.6615]}, "method": {"name": "DD-RSH-CAM supercell at one k-point, with the atoms held where r²SCAN left them after a search in PBEsol, and corrected for its size", "program": "VASP 6.6.1, with our DFT code for the band gap and the permittivities, and pydefect 0.10.1 for the correction", "known_error": "Seven anion vacancies' levels were 0.2 eV from measured ones on average."}, "notes": ["The remaining notes are on the crystal's structure and ground state.", "The gap in r²SCAN is typically 20 to 30% too narrow, by our tests."], "caution": "Some of these results are doubtful; see the notes after them.", "values": {"host_band_gap_eV": 4.0, "stable_charges": [2, 0], "further_charges_may_be_stable": true, "transition_levels": [{"charges": "+2/0", "above_valence_band_eV": 3.08, "below_conduction_band_eV": 0.92}]}, "structure": {"cell": {"a": 10.277, "b": 5.603, "c": 7.035, "beta": 85.87}, "sites": [["Pb", "2a", 0, 0, 0], ["Pb", "2a", 0.3346, 0, 0.3257], ["Pb", "2a", 0.6577, 0, 0.6918], ["Zr", "2a", 0.976, 0, 0.4957], ["Ti", "2a", 0.3055, 0, 0.8242], ["Ti", "2a", 0.6511, 0, 0.1651], ["O", "2a", 0.1192, 0, 0.6615], ["O", "2a", 0.4409, 0, -0.0332], ["O", "2a", 0.7878, 0, 0.3039], ["O", "4b", 0.0345, 0.2623, 0.297], ["O", "4b", 0.1962, 0.2527, -0.0254], ["O", "4b", 0.358, 0.2449, 0.6414]], "relaxed_in": "r²SCAN", "starting_structure": "a calculated one from the Materials Project"}, "ground_state": {"method": "r²SCAN", "program": "our DFT code", "energy_above_hull_meV_per_atom": 20, "magnetic_order": "none"}, "notes_on_the_results": {"notes": ["Charges from +2 to 0 were calculated, in a supercell of 90 atoms whose images lie 10.3 Å apart. There, at one mean-value k-point, away from Γ, VASP relaxed nine defect structures with PBEsol, and then, with r²SCAN, the best at each charge that the defect held. A relaxation stops, often at its first step in the second functional, once it is predicted to gain under 4 meV more in the first or 8 meV in the second, and that gain is counted. One that runs out of steps may have up to 50 meV left. The size correction (after Kumagai and Oba) uses a static permittivity of 22 to 172 by axis. Of three sites it is on the one that is lowest at a charge of +2, by 0.00 and 0.55 eV in PBEsol. Its other charges were started only there, and on another site its levels may differ. Of the six sites that O has, only three were calculated.", "VASP then ran DD-RSH-CAM on four of the defect's structures and on the perfect cell, with the atoms held. Those are the states that were stable in r²SCAN or might become so, and the hybrid hasn't tested any other charge. The valence-band top is the perfect cell's highest level, moved by r²SCAN's step from its k-point to the true top, and the gap of 4.0 eV is DD-RSH-CAM's by our DFT code. These values leave out spin–orbit coupling, which narrows the ground state's gap by 0.03 eV. DD-RSH-CAM's share of exact exchange falls from 100% at short range to 17% at long range, which is the inverse of the crystal's electronic permittivity, and is half way between at 0.3 Å. Where a band edge is made of d levels whose shell isn't full, DD-RSH-CAM's gap can be far too wide: by 1 to 3 eV in the monoxides from MnO to NiO (Liu et al., 2020, J. Phys.: Condens. Matter 32, 015502). In our tests it is 0.7 eV too wide in TiO₂, whose shell is empty, and in LiCoO₂, whose cobalt has no moment, it is 6.5 eV where HSE06 gives 4.2.", "As the Fermi level rises through the gap, the defect's charge goes from +2 to 0. (+2/0) lies 3.08 eV above the valence-band top and 0.92 eV below the conduction-band bottom. It takes more than one electron at once, but there the charge +1 lies 0.04 eV higher, so near that a negative U isn't shown. No negative state was found to be stable in the gap.", "Counting from the valence-band top, the study from r²SCAN's energies, in HSE06's gap of 3.4 eV, has (+2/0) at 2.71 eV. That puts (+2/0) 0.68 eV below HSE06's conduction-band bottom.", "At a charge of +2, its nearest Zr (at first 1.94 Å away) moves about 0.55 Å outwards, and its nearest Ti (at first 2.30 Å away) moves about 0.15 Å outwards. At a charge of 0, its nearest Zr (at first 1.94 Å away) moves about 0.25 Å outwards, and its nearest Ti (at first 2.30 Å away) moves about 0.1 Å outwards.", "No run was made at a negative charge, since the search stops where PBEsol shows no level of the defect's own for more electrons, so such a state isn't ruled out."]}, "run_times": {"this_property": ["Our DFT code, r²SCAN DFPT permittivity and Born charges with their ground state (15 atoms, 48 k-points, further k-points of its own for the field's response): 21 s on 16 vCPUs (AMD EPYC).", "Our DFT code, RPA@r²SCAN dielectric matrix at one q-point with its ground state (15 atoms, 4 k-points, 843 empty bands, 150 eV screening cutoff): 27 s on 16 vCPUs (Intel Xeon).", "Our DFT code, DD-RSH-CAM single point (15 atoms, 48 k-points): 46 s on 16 vCPUs (AMD EPYC).", "Our DFT code, DD-RSH-CAM's screened stand-in single point with band energies (15 atoms, 48 k-points, bands at 4 k-points): 73 s on 16 vCPUs (AMD EPYC).", "Our DFT code, r²SCAN single point (15 atoms, 48 k-points): 14 s on 4 vCPUs (Intel Xeon).", "Our DFT code, HSE06 single point with band energies (15 atoms, 48 k-points, bands at 4 k-points): 63 s on 16 vCPUs (AMD EPYC).", "Our DFT code, r²SCAN single point with band energies (15 atoms, 90 k-points, bands at 4 k-points): 22 s on 4 vCPUs (Intel Xeon).", "Our DFT code, r²SCAN DFPT Γ-point phonons, permittivity and Born charges with their ground state (15 atoms, 48 k-points, further k-points of its own for the field's response): 40 s on 16 vCPUs (AMD EPYC).", "Our DFT code, r²SCAN DFPT Γ-point phonons with their ground state (15 atoms, 240 k-points): 98 s on 16 vCPUs (AMD EPYC).", "pydefect, finite-size charge corrections, 14 runs: 2 to 6 s each on 4 vCPUs, summing to 50 s.", "Its runs, timed or not, include those on the perfect crystal, and the semilocal search for the defect's structures."]}}